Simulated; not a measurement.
{"formula": "VNiRuGa", "space_group": "I-4m2", "property": "Mössbauer parameters", "of": {"nucleus": "99Ru"}, "method": {"name": "r²SCAN", "program": "dft", "known_error": "In our tests its isomer shifts missed 11 measured ones by 0.06 mm/s on average, of a range of 1.9."}, "notes": ["The parameters are for atoms at rest. Velocities are for the γ ray of 89.4 keV. The coupling is eQVzz, for the excited level's tabulated quadrupole moment Q of +231 mb (Stone, IAEA, INDC(NDS)-0833, 2021).", "The isomer shift is against Ru metal, from the density at the nucleus by a straight line that is fitted to the measured shifts of 11 sites. Four of those are complex ions, which we calculated in salts of our own choice. We haven't compared this nucleus's calculated couplings with measured ones."], "structure": {"cell": {"a": 3.832, "c": 6.902}, "sites": [["V", "2a", 0, 0, 0], ["Ni", "2c", 0, 0.5, 0.25], ["Ru", "2d", 0, 0.5, 0.75], ["Ga", "2b", 0, 0, 0.5]], "relaxed_in": "r²SCAN", "starting_structure": "a calculated one from the Alexandria database"}, "values": {"sites": {"Ru": {"isomer_shift_mm_per_s": -0.17, "quadrupole_coupling_mm_per_s": -0.07, "Vzz_1e21_V_per_m2": -0.88, "asymmetry": 0, "Vzz_axis": "along c"}}}, "ground_state": {"method": "r²SCAN", "program": "dft", "energy_above_hull_meV_per_atom": 59, "magnetic_order": "none"}, "notes_on_the_results": {"notes": ["By Löwdin's projections, Ru's d orbitals hold 7.47 electrons, and dxy + dx²−y² − (dxz + dyz)/2 − dz² is 0.00, with z along the axis of Vzz. These counts move charge from anions to cations, so they compare only between sites with like neighbours, and to about 0.03 electron. A positive imbalance makes Vzz more positive, but uneven p orbitals, which aren't counted, often outweigh it."]}, "run_times": {"this_property": ["r²SCAN single point with electric field gradients (4 atoms, 21,296 k-points): 30 s on 16 vCPUs (AMD EPYC).", "r²SCAN single point with electric field gradients (4 atoms, 7,776 k-points): 54 s on 4 vCPUs (AMD EPYC).", "r²SCAN single point (4 atoms, 4,500 k-points): 32 s on 4 vCPUs (AMD EPYC).", "Together these used 14 vCPU-minutes."]}}